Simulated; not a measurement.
{"formula": "V5Sb", "space_group": "Cmmm", "property": "magnetic moments under pressure", "method": {"name": "r²SCAN, from cells of slightly less and more volume with the shape and atoms relaxed, at 0 K", "program": "dft", "known_error": "In our tests of r²SCAN on three strongly magnetic metals, the net moment's fall with pressure was within 12% of the measured one in two of them, but three times too small in YFe₂, and in 29 crystals whose d ln m/d ln V was 1 or more, another meta-GGA found no magnetic order in half, and typically differed by a factor of two in the rest."}, "notes": ["The values leave out spin–orbit coupling."], "caution": "The crystal's structure or ground state is in some doubt; see the notes after the results.", "values": {"log_moment_slope_with_log_volume": 13.8, "hydrostatic_bulk_modulus_GPa": 146}, "structure": {"cell": {"a": 4.269, "b": 12.481, "c": 3.265}, "sites": [["V", "2a", 0, 0, 0], ["V", "4i", 0, 0.322, 0], ["V", "4j", 0, 0.163, 0.5], ["Sb", "2c", 0.5, 0, 0.5]], "relaxed_in": "r²SCAN", "starting_structure": "a calculated one from the Alexandria database"}, "ground_state": {"method": "r²SCAN", "program": "dft", "energy_above_hull_meV_per_atom": 83, "magnetic_order": "ferrimagnetic", "kind_of_order_is_decided_in_this_method": false}, "notes_on_the_results": {"notes": ["With 2% less and more volume (steps of 0.02 in ln V), and the shape and atoms relaxed, in the same magnetic order, the pressure changes by +3.22 and −2.63 GPa, which is a bulk modulus of 146 GPa. Each 1% of volume changes a by 0.29%, b by 0.33% and c by 0.38%.", "The integral of the spin density's size, which is 0.50 μB per atom, changes by −24.65% when squeezed and by +30.70% when stretched, so d ln m/d ln V is 13.84. The net moment changes by −0.086 and +0.112 μB per formula unit.", "The remaining notes are on the crystal's structure and ground state.", "The magnetic order is undecided, since the lowest states are too close to rank with confidence. DFT often gives a metal weak moments that the real one lacks, so this one's may not be real."]}, "run_times": {"this_property": ["r²SCAN relaxation in a fixed cell, 6 runs (6 atoms, 960 k-points, spin-polarised): from 24 s (3 steps) to 41 s (4 steps) on 16 vCPUs (Intel Xeon), summing to 2.9 min."]}}